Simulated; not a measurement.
{"formula": "Li4V2F9", "space_group": "P-3c1", "property": "orbital make-up of the electronic states", "method": {"name": "r²SCAN+U (U = 1 eV on V), with Löwdin's projections of the states", "program": "our DFT code", "known_error": "In our tests on eleven compounds of Cr to Ni, VASP's U, which acts on other orbitals than our DFT code's, gave the d states 1 to 9 points more of the valence edge, in one made the lowest empty state another band's, and moved the d states' centre up by up to 0.4 eV and the anion's p down by up to 0.6 in the five where those were compared, while another choice of orbitals often changes a share by 10 to 60% of itself."}, "notes": ["Our DFT code projects the states on free atoms' orbitals, made orthogonal by Löwdin's method, and our own script averages over energy, so counts and shares are approximate.", "A shell's centre is the mean energy of the middle 80% of its filled states, over all its element's atoms, and its marks are the means around their 10% and 90% points. Its count includes its share of the bonds, so a formally empty shell has one too.", "What a shell has below the lowest energy that is counted, as in the 2s bands of N, O and F, is left out, so its count can be short.", "Energies are from the valence-band top, and states are counted down to −12 eV. A shell may have gaps between its marks, so its centre is a mean and needn't be a level. Weight in a distant band can pull a mark far out, and the centre too.", "The U lowers the filled states of the shell that it acts on and raises the empty ones, so these figures depend on its size.", "The shares of the highest filled and the lowest empty state are means over any states that are degenerate with them. Those within 0.3 eV can differ, since a flatter band nearby can outweigh that state.", "The rest of the states lies in shells that aren't named, such as most elements' outer s, or in no orbital, as between the atoms. Most metals' empty p shells aren't projected on, so their neighbours' counts and shares take in part of that weight.", "The remaining notes are on the crystal's structure and ground state.", "In our tests on five chlorides and bromides, the gap in r²SCAN with a U was up to 1.5 eV too narrow. We have tested no fluoride, whose gap may be several eV too narrow.", "r²SCAN+U can choose the wrong magnetic order, or give one to a crystal that really has none."], "caution": "The crystal's structure or ground state is in some doubt; see the notes after the results.", "values": {"filled_shells": {"V 3d": {"electrons_per_atom": 3.2, "centre_eV": -1.75, "lower_mark_eV": -6.6, "upper_mark_eV": -0.1}, "F 2p": {"electrons_per_atom": 5.7, "centre_eV": -5.41, "lower_mark_eV": -6.8, "upper_mark_eV": -4.3}}, "shares_within_0.3_eV_of_the_valence_band_top_percent": {"V 3d": 84, "F 2p": 15, "the rest": 1}, "shares_within_0.3_eV_of_the_conduction_band_bottom_percent": {"V 3d": 92, "F 2p": 7, "the rest": 1}, "shares_of_the_highest_filled_state_percent": {"V 3d": 85, "F 2p": 14, "the rest": 1}, "shares_of_the_lowest_empty_state_percent": {"V 3d": 92, "F 2p": 8, "the rest": 1}, "other_spins_edge_below_the_valence_band_top_eV": 4.06, "other_spins_edge_above_the_conduction_band_bottom_eV": 1.87, "top_and_bottom_have_opposite_spins": false}, "structure": {"cell": {"a": 5.043, "c": 13.665}, "sites": [["Li", "4d", "1/3", "2/3", 0.0175], ["Li", "4d", "1/3", "2/3", 0.3238], ["V", "4c", 0, 0, 0.1524], ["F", "6f", 0.3135, 0, 0.25], ["F", "12g", 0.0229, 0.3526, 0.9158]], "relaxed_in": "r²SCAN+U (U = 1 eV on V)", "starting_structure": "a calculated one from the Materials Project"}, "ground_state": {"method": "r²SCAN+U", "program": "our DFT code", "energy_above_hull_meV_per_atom": 34, "magnetic_order": "ferromagnetic", "kind_of_order_is_decided_in_this_method": false}, "notes_on_the_results": {"notes": ["The remaining notes are on the crystal's structure and ground state.", "The magnetic order is undecided, since the lowest states are too close to rank with confidence.", "The gap depends on the order: in r²SCAN+U and on the same k-points, another state, with opposed spins and no net moment, has a gap that is 0.08 eV wider.", "The electrons with a U may settle in several states, and this is the lowest that a search found in this cell."]}, "run_times": {"this_property": ["Our DFT code, r²SCAN+U single point with density of states (30 atoms, 108 k-points, 676-point k-mesh for the density of states, spin-polarised): 65 s on 16 vCPUs (Intel Xeon)."]}}